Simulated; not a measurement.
{"formula": "Na2PuSbS4", "space_group": "P2/m", "property": "effective masses", "method": {"name": "r²SCAN without spin–orbit coupling or phonons, as the bare bands' conductivity masses, averaged over each edge's carriers at 300 K", "program": "The DFT code and BoltzTraP2 26.3.1"}, "notes": ["A carrier's mass is the harmonic mean over directions.", "The distance to the next band is the least at one k-point, among the states within 0.1 eV of the edge.", "The moments are held in their order, which a real crystal may have lost at 300 K. Another order, even of nearly the same energy, can halve or double a heavy mass.", "In reality an actinide's 5f bands are much changed by spin–orbit coupling and by correlation, which are left out, so the figures for any edge that is made of them are only a rough guide.", "The remaining notes are on the crystal's structure and ground state.", "A partly filled 5f shell has several states in r²SCAN, and a calculation can end in one that is up to 0.1 eV per atom above the lowest, with another gap and another ranking of the magnetic orders.", "r²SCAN puts the filled 5f levels of plutonium too high and the empty ones too low, so the real gap may be much wider than r²SCAN's.", "With spin–orbit coupling a gap in r²SCAN is usually too narrow, so it needn't be nearer the real one than the gap without.", "r²SCAN can choose the wrong magnetic order, or give one to a crystal that really has none."], "caution": "Some of these results are doubtful; see the notes after them.", "structure": {"cell": {"a": 7.005, "b": 4.043, "c": 7.006, "beta": 109.43}, "sites": [["Na", "1a", 0, 0, 0], ["Na", "1e", 0.5, 0.5, 0], ["Pu", "1f", 0, 0.5, 0.5], ["Sb", "1g", 0.5, 0, 0.5], ["S", "2m", 0.2472, 0, 0.7315], ["S", "2n", 0.2581, 0.5, 0.2691]], "relaxed_in": "r²SCAN", "starting_structure": "a calculated one from the Alexandria database"}, "values": {"electron_mass_mₑ": 13, "electron_masses_by_direction_mₑ": {"at 6° from [101]": 8.6, "along b": 11, "at 6° from [10−1]": 31}, "electron_density_of_states_mass_mₑ": 10, "effective_density_of_conduction_states_at_300_K_per_cm3": 8.3e+20, "distance_to_the_next_conduction_band_of_its_spin_eV": 0.0, "hole_mass_mₑ": 11, "hole_masses_by_direction_mₑ": {"at 5° from a": 5.7, "along b": 15, "at 5° from the normal to the ab plane": 25}, "hole_density_of_states_mass_mₑ": 5.3, "effective_density_of_valence_states_at_300_K_per_cm3": 3e+20, "distance_to_the_next_valence_band_of_its_spin_eV": 0.0}, "ground_state": {"method": "r²SCAN", "program": "dft", "energy_above_hull_meV_per_atom": 30, "magnetic_order": "antiferromagnetic"}, "notes_on_the_results": {"notes": ["The gap of these bands, 0.97 eV, is well under HSE06's, 1.78, so their edges may be other states than the real ones, or have other shapes.", "The magnetic cell is twice as large as the crystal's primitive cell. That folds the bands, so the next band can be the same one, brought from another wavevector.", "The remaining notes are on the crystal's structure and ground state.", "The ground state's moments on plutonium are the spins alone, without the orbital moments that spin–orbit coupling brings. The real moments on plutonium, and their order, may be quite different, or they may vanish."], "on_the_method": {"known_error": "We have no test on magnets or on bands as narrow as its electrons' and holes', whose masses depend strongly on the functional, and whose real carriers often hop as small polarons."}}, "run_times": {"this_property": ["r²SCAN single point with band energies, 6 runs (16 atoms, 120 k-points, spin-polarised): from 18 s (bands at 39 k-points) to 2.9 min (bands at 320 k-points) on 16 vCPUs, summing to 7.3 min.", "BoltzTraP2, band interpolation and Boltzmann transport (16 atoms, 12 bands, 540 irreducible k-points): 24 s on 4 vCPUs (AMD EPYC).", "Together these used 2.0 vCPU-hours."]}}